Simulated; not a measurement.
{"formula": "Ti3AlC", "space_group": "Pm-3m", "property": "relaxed structure and formation energy", "method": {"name": "r²SCAN", "program": "dft", "known_error": "On alloys and other crystals with few anions or none in our tests, it missed measured formation enthalpies by 0.05 eV per atom and volumes by 1.5% on average."}, "notes": ["The hull is built from a list of measured and predicted phases of these elements, in the same method. Most of those were relaxed by a learned potential and then loosely by DFT, which in a few left the potential's cell as it was.", "In our tests the cohesive energies of 22 transition metals missed by 0.4 eV per atom on average, and a compound carries its elements' errors in proportion.", "The states at the Fermi level are averaged over about 0.1 eV.", "The formation energy is relative to ω-Ti (lower in r²SCAN than its usual form), fcc Al and graphite.", "Our list of phases has no other structure of this formula, so none was compared."], "caution": "Some of these results are doubtful; see the notes after them.", "values": {"formation_energy_eV_per_atom": -0.665, "energy_above_hull_meV_per_atom": 0, "cohesive_energy_eV_per_atom": 5.72, "band_gap_eV": 0.0, "states_at_fermi_level_per_eV_per_atom": 0.53, "unenhanced_sommerfeld_coefficient_mJ_per_K2_per_mol_of_atoms": 1.24, "density_g_per_cm3": 4.19, "volume_Å3_per_atom": 14.47, "magnetic_order": "none", "dimensions_of_bonding": 3, "is_polar": false, "nearest_neighbours_Å": {"Ti–C": 2.08, "Ti–Al": 2.95}, "neighbours": {"Ti": "2 C at 2.08 Å (180° apart), 8 Ti at 2.95 Å and 4 Al at 2.95 Å", "Al": "12 Ti at 2.95 Å [cuboctahedron]", "C": "6 Ti at 2.08 Å [CTi₆ octahedron]"}, "lowest_mixture_of_other_formulas": [{"formula": "Ti2AlC", "space_group": "P6_3/mmc", "share_of_atoms": 0.48, "formation_energy_eV_per_atom": -0.792, "structure_is_from": "the Materials Project"}, {"formula": "Ti3Al", "space_group": "P6_3/mmc", "share_of_atoms": 0.32, "formation_energy_eV_per_atom": -0.296, "structure_is_from": "the Materials Project"}, {"formula": "Ti3C2", "space_group": "Fddd", "share_of_atoms": 0.2, "formation_energy_eV_per_atom": -0.903, "structure_is_from": "Alexandria"}], "energy_above_that_mixture_meV_per_atom": -10}, "structure": {"cell": {"a": 4.167}, "sites": [["Ti", "3c", 0, 0.5, 0.5], ["Al", "1a", 0, 0, 0], ["C", "1b", 0.5, 0.5, 0.5]], "relaxed_in": "r²SCAN", "before_relaxation": {"source": "a calculated one from the Materials Project", "space_group": "Pm-3m", "cell": {"a": 4.17}, "sites": [["Ti", "3c", 0, 0.5, 0.5], ["Al", "1a", 0, 0, 0], ["C", "1b", 0.5, 0.5, 0.5]]}}, "measured": ["The measured isotropic Poisson's ratio is 0.25, at room temperature, on a polycrystal with 2.68 wt% TiC (Zhang et al., Journal of the American Ceramic Society, 2009).", "The measured hardness is 7.8 GPa, a Vickers hardness, at room temperature, by indentation, on a polycrystal containing 2.68 wt% TiC (Zhang et al., Journal of the American Ceramic Society, 2009)."], "notes_on_the_results": {"notes": ["A learned potential took the relaxation's first steps, and DFT finished it. Its relaxation looked for no distortion of lower symmetry, except any that an order of spins or orbitals brings. A separate calculation of its harmonic phonons, in the same method, gave an imaginary mode. That may mean that the crystal would distort at 0 K, but in a metal or a magnet it can also be only an error of that calculation. These values are for the structure as given.", "The relaxed crystal is itself among the listed phases, one from the Materials Project, and the Materials Project or the COD lists a sample in its space group.", "No lower state came from starting with parallel or opposed spins."]}, "run_times": {"relaxation_and_ground_state": ["r²SCAN single point, 11 runs: from 1 s (5 atoms, 432 k-points, light settings) to 25 s (10 atoms, 6×6×6 k-mesh, spin-polarised, light settings) on 4 vCPUs, summing to 2.1 min.", "r²SCAN relaxation (5 atoms, 500 k-points, 3 steps): 3 s on 4 vCPUs (AMD EPYC).", "r²SCAN single point with band energies (5 atoms, 686 k-points, bands at 118 k-points): 4 s on 4 vCPUs (AMD EPYC).", "Together these used 8.9 vCPU-minutes."]}}